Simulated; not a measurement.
{"formula": "NbCr2Si6", "space_group": "C222", "property": "plasma frequency and Fermi velocity", "method": {"name": "r²SCAN", "program": "The DFT code and BoltzTraP2 26.3.1", "known_error": "In our tests on 28 metals, its plasma frequencies missed the measured ones by 13% in the median and were mostly too high, most of all in the magnets Fe and FeSn, at 1.7 and 2.6 times the measured."}, "notes": ["BoltzTraP2 interpolated the bands from 1105 irreducible k-points. The sums over the Fermi surface are at 300 K, without spin–orbit coupling. The plasma frequency is Drude's, unscreened. All electrons are taken to have one mean free path λ, which isn't calculated. Correlations that make electrons heavier are left out.", "These are the figures of the magnetic order that is given, and can change much with that order.", "The remaining notes are on the crystal's structure and ground state.", "r²SCAN puts the magnetic metals Cr, Fe and Co too low in energy beside many of their compounds, so one that has been made can seem unstable, most of all where that element is among its competing phases.", "r²SCAN can give a metal moments that are too large, or that the real one lacks, and can choose the wrong order."], "caution": "Some of these results are doubtful; see the notes after them.", "values": {"plasma_frequency_eV": 1.1, "rms_fermi_velocity_1e5_m_per_s": 2.24, "resistivity_times_mean_free_path_1e-16_ohm_m2": 102, "lowest_plasma_frequency_eV": 0.58, "highest_plasma_frequency_eV": 1.61, "resistivity_times_mean_free_path_along_best_axis_1e-16_ohm_m2": 53.9, "resistivity_times_mean_free_path_along_worst_axis_1e-16_ohm_m2": 270}, "structure": {"cell": {"a": 4.58, "b": 7.823, "c": 6.392}, "sites": [["Nb", "2a", 0, 0, 0], ["Cr", "4k", 0.25, 0.25, 0.6612], ["Si", "4g", 0, 0.335, 0], ["Si", "8l", 0.24, 0.4163, 0.34]], "relaxed_in": "r²SCAN", "starting_structure": "a guess, made by putting other elements into a known structure and scaling its cell"}, "ground_state": {"method": "r²SCAN", "program": "dft", "energy_above_hull_meV_per_atom": 87, "magnetic_order": "antiferromagnetic", "kind_of_order_is_decided_in_this_method": false}, "notes_on_the_results": {"notes": ["The plasma frequency is 1.61 eV along c, 0.85 along b and 0.58 along a, with a root mean square of 1.10. On their own k-mesh, these sums have 0.12 states per eV and atom at the Fermi level.", "The resistivity times λ is 53.9 × 10⁻¹⁶ Ω m² along c, 138 along b and 270 along a, with a harmonic mean of 102.", "In this method it has few carriers, whose number rests on a slight overlap of the bands, so these figures are only rough.", "The remaining notes are on the crystal's structure and ground state.", "The magnetic order is undecided, since the lowest states are too close to rank with confidence."]}, "run_times": {"this_property": ["r²SCAN single point with band energies, 8 runs (18 atoms, 384 k-points, spin-polarised): from 37 s (bands at 65 k-points) to 90 s (bands at 320 k-points) on 16 vCPUs (AMD EPYC), summing to 9.2 min.", "BoltzTraP2, band interpolation and Boltzmann transport, 4 runs (18 atoms, 10 bands): from 3 s (65 irreducible k-points) to 10 s (1,105 irreducible k-points) on 4 vCPUs (AMD EPYC), summing to 21 s.", "Together these used 2.5 vCPU-hours."]}}